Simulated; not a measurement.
{"formula": "Ca2CrN3", "space_group": "C2/c", "property": "altermagnetism and spin splitting", "method": {"name": "r²SCAN", "program": "dft", "known_error": "Its classing of a given order agreed with a second analysis for all 137 antiferromagnets in our tests, so it is as sure as the calculated order and structure."}, "notes": ["In the calculated order, spins are opposed in all of the Cr–Cr pairs at 3.27 Å and in none at 3.54 Å. The real crystal's pattern can be another.", "The remaining notes are on the crystal's structure and ground state.", "r²SCAN can choose the wrong magnetic order, or give one to a crystal that really has none."], "caution": "The crystal's structure or ground state is in some doubt; see the notes after the results.", "values": {"is_altermagnet": false, "largest_spin_moment_within_a_sphere_μB": 0.58, "best_other_order_less_best_altermagnet_meV_per_magnetic_atom": -28}, "structure": {"cell": {"a": 5.461, "b": 10.364, "c": 11.531, "beta": 91.29}, "sites": [["Ca", "8f", 0.2321, 0.1106, 0.4217], ["Ca", "8f", 0.2383, 0.2007, 0.854], ["Cr", "8f", 0.2388, 0.4988, 0.3383], ["N", "4e", 0, 0.0122, 0.25], ["N", "4e", 0, 0.5735, 0.25], ["N", "8f", 0.1995, 0.3355, 0.3679], ["N", "8f", 0.2226, 0.0936, 0.0389]], "relaxed_in": "r²SCAN", "starting_structure": "a guess, made by putting other elements into another crystal's structure, and relaxing or resizing it with learned potentials"}, "ground_state": {"method": "r²SCAN", "program": "dft", "energy_above_hull_meV_per_atom": 39, "magnetic_order": "antiferromagnetic"}, "notes_on_the_results": {"notes": ["It isn't an altermagnet, since a translation takes one spin's atoms to the other's, which makes the two spins' bands the same at every k-point. Of the orders that were searched, the best altermagnet lies 28 meV per Cr higher. That compares the best order of each sort on the structure and k-points of the search's rougher runs, and so leaves out what each gains by relaxing.", "The remaining notes are on the crystal's structure and ground state.", "The crystal lies 39 meV per atom above another structure of this formula, a measured one (COD 7012864) in space group P-1.", "Calculated moments can open a gap as narrow as this crystal's in one that is really a metal, as r²SCAN's do in TaSe₂, though a real gap may also be wider."]}}